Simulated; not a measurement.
{"title": "Selective deposition: Mo(CO)₆ [hexacarbonylmolybdenum] on a layer of the inhibitor EtOH [ethanol] on amorphous Al₂O₃ with 7.2 OH per nm²", "layer": {"each_molecule_binds_by": "EtOH + OH* → C₂H₅O* + H₂O", "molecules_in_the_full_cell": 6, "molecules_per_nm2": 5.4, "note": "The layer is taken as given here, whether or not it would form and last at a process's temperature."}, "notation": "A star marks what is bound to the surface, and an inhibitor's group is written as its formula in square brackets.", "series": [{"series": "Selective deposition: Mo(CO)₆ [hexacarbonylmolybdenum] on a layer of EtOH [ethanol] on each surface", "what_changes": "the surface"}, {"series": "Selective deposition: each precursor on a layer of EtOH [ethanol] on amorphous Al₂O₃ with 7.2 OH per nm²", "what_changes": "the precursor"}, {"series": "Selective deposition: Mo(CO)₆ [hexacarbonylmolybdenum] on a layer of each inhibitor on amorphous Al₂O₃ with 7.2 OH per nm²", "what_changes": "the inhibitor"}], "method": {"slab": "The slab was cut from a glass that the learned potential PET-MAD-S 1.6 quenched from the melt, and that r²SCAN+rVV10 relaxed to zero stress. Its lower part is held, and carries three split water molecules. That potential placed the water, and annealed the slab, and r²SCAN+rVV10 then chose among several forms. Learned potentials proposed the layer's packing. For this record DFT relaxed all but the 52 held atoms of the slab's 147 (Al₃₆C₁₂H₃₈O₆₁), in a periodic cell of 10.36 by 10.70 Å at 90° (1.11 nm²) that is 32.5 Å high. Those atoms and that height are the full layer's.", "dft": "Plane-wave PAW DFT, with a cutoff of 540 eV (around which the plane waves fade out), the Γ point alone, Gaussian smearing of 0.01 eV and a dipole correction. Each gas is one molecule in a box, at the same cutoff. Structures were converged on r²SCAN+rVV10's own forces, to 0.05 eV/Å, or at worst 0.1, unless a doubt says otherwise, by our optimiser, in which a learned potential only chooses the next point. Each energy is then a single point with a search for lower electronic states, magnetic ones included. The values in HSE06-D3(BJ), optB88-vdW, rev-vdW-DF2 and ωB97M-V are such single points on r²SCAN+rVV10's structures, and not those methods' own minima or saddles.", "search": "The structures were proposed by the potential PET-MAD (PET-MAD-S 1.6, learned from r²SCAN without spin), with D3(BJ) added. For binding, the whole precursor was dropped on the layer from up to 32 starts, and the lowest were briefly annealed with the layer. A reaction's own start counts as bound too, unless the potential's way in to it has a hump that would hinder it. A lower start behind such a hump is noted, or listed as a reaction if it binds by over 1.8 eV. Each search's energies count from the lowest, in DFT, of a few forms of the layer alone, among them any lower one that it had itself made. These reactions were searched, unless a note says otherwise: up to three sorts with the face itself, at the roomiest places that the layer leaves, and the likeliest of a few sorts of attack on the inhibitor. For each, the precursor was lowered into the layer from up to 32 starts, held with its bonds half made, and annealed. The lowest structures were climbed to saddles, or scanned along those bonds. Where the top was low, the precursor was also drawn back out by stages, to look for a higher point on its way in. DFT then converged the best path's top and its products, but didn't follow the path between them. A saddle has a negative curvature in DFT along the reacting bonds, and may have soft unstable motions besides. Where none was reached, the top is a structure that springs held, without the springs' energy, which can lie above or below the true saddle. Where the way in has a top too, the values are for the one whose free energy at 500 K is estimated to be higher, and each rate takes whichever is higher by its own method and temperature. A second learned potential also annealed some of the best structures, and its structure is used where DFT found that clearly lower. A lower pose or path, or another reaction altogether, may exist.", "states": "All of these are r²SCAN+rVV10's, unless a key names another method. An atom's number is its place in the cell, and a bonded neighbour is any atom within about 1.3 times the sum of the covalent radii, which at a saddle can be a mere contact. Energies count from the surface before the step, with any arriving gas far away. A slab's gap and edges are those of the whole thin slab at its k-points, surface states and underside included, so they aren't the material's own. The dipole is the whole cell's, and is positive where its positive end is on top. The room above a site is the mean distance to the inhibitors' nearest heavy atom from points 1.5, 3 and 4.5 Å above it, each counted up to 6 Å. Positions are those of the precursor and the atoms that hold it, with the vacuum along +z.", "rates": "Rates are by transition-state theory, from each named method's energies on r²SCAN+rVV10's structures, with a value for each temperature. The spread is the range of the methods' logarithms. rev-vdW-DF2 and optB88-vdW are close kin, so their agreement shows little. Gases are ideal, with their translation, rigid rotation, symmetry number and spin. Estimated vibrations come from a rule of ours, which turns a gas's rigid motions into soft vibrations and is fitted to calculated ones, so their prefactors are only typical ones. On 919 calculated states, most of them outside that fit, it misses the free energy's thermal part by 12% on average (about 13-fold in a rate at 280 °C), and by far more with bulky ligands, so it's shifted to match a like calculated state where there is one. For a bulky precursor that is bonded or reacting on an insulator's layer, that shift instead comes from fits of ours to how tightly its structure is held, made on about 4,000 calculated states. With each face left out in turn, they miss those states' thermal part by 5% on average (about threefold in a rate at 250 °C). They're less sure in the most crowded states, and at a top that is no saddle. Every site is taken to cover 0.2 nm², to match the calculated one, to ignore its neighbours and to trap each molecule that strikes it while it's empty. Desorption follows from that by detailed balance. “At once” marks a constant over kT/h, about 10¹³ s⁻¹, where this theory fails and no spread is given. A reaction's rate is how fast an unreacted site is converted for good, if that were its only reaction. A product can fall back until its by-product leaves, or until a further step uses it up, which is assumed to take a second. Only the time that a site spends unreacted is counted, so a rate can exceed that step's. The rate includes the wait for a molecule, so it can't exceed the collisions, and methods that all reach that limit may still differ on the barrier. Tunnelling, other conformers and a weakly bound molecule's free gliding are left out, so the spread isn't the whole error. These are single steps on an ideal face, and not rates of growth."}, "known_errors": ["This method's transition states missed our check against measurements: r²SCAN+rVV10 put 18 of 19, mostly of small molecules on silicon and metals, lower against the gas than experiments do, and was off by 0.38 eV on average (76% of their mean size, or 3.7 decades in a rate at 250 °C), and rev-vdW-DF2 by 0.30 eV (59%). A second check judged r²SCAN+rVV10's mean errors by pass marks that we fixed beforehand. Its measurements are mostly of small molecules, and its desorptions mostly of weakly bound ones, near 200 K. The 55 free-energy barriers to desorption from metals were 22% off, mostly too high, which passes, but is no better than guessing one value for all (rev-vdW-DF2 was 30% off, mostly too low, and misses). Without Au and Ag r²SCAN+rVV10's error is 32%, which would miss. The 31 on bare oxides and graphite were 18% off, which passes (rev-vdW-DF2 was 29% off, and misses). The 20 prefactors of desorption were 1.5 decades off, mostly too high, which only just passes, but is no better than guessing one value for all. The 16 free-energy barriers to a first reaction on metals were 26% off, mostly too low, which misses (rev-vdW-DF2 was 26% off, mostly too low, and misses). The 14 free-energy barriers to a layer's decomposition on metals were 51% off, mostly too high, which misses, and is no better than guessing one value for all (rev-vdW-DF2 was 50% off, and misses). The worst was four times too high, in a perfect layer that left its fragments no free site, and 3 more layers gave no value. The 10 chances that a precursor reacts at a collision were 4.2 decades off, too high in 8, which misses, and is no better than guessing one value for all (rev-vdW-DF2 was 4.0 decades off, too high in 8, and misses). About half of those references are our estimates from the dose that saturates a face, whereas the calculation is for its best site. The 12 chances that H₂ or CH₄ reacts at a collision with a metal were 1.6 decades off, too high in 12, which passes (rev-vdW-DF2 was 1.0 decades off, too high in 10, and passes). The 43 full layers' densities were 27% off, which misses. On metals the outcome was right for 42 of 43 molecules that react on heating, and 18 of 27 that leave whole, which misses. Another 5 of its slowest cases hadn't ended. No rate was checked for a precursor of Mo, Ru or Hf, on a native oxide, or for any precursor on a layer.", "The layer is one packing in a small periodic cell, on an ideal slab, and a missing molecule repeats in every cell. A real layer has a range of gaps, and boundaries and dirt, and can spread aside to make room. A co-reactant can also change it, as by hydrolysing a silane's remaining ligands. So these numbers don't say whether a real film grows. No barrier in a layer has been checked against a measurement.", "Forty cases on layers were searched again, from another seed and with twice the effort. In r²SCAN+rVV10, 76 bound states moved by 0.06 eV on average (5% of the binding), and three were lower by 0.2 to 0.9 eV. 126 reactions' tops moved by 0.15 eV (13% of their mean distance from the gas's level): 12 were lower by 0.2 to 1.3 eV, and 14 higher by 0.2 to 1.0. So the fastest rate at 250 °C moved over a hundredfold on 17 of 75 faces. Both searches share their potentials and their rules for sites, and can miss the same path.", "Outside the rates, energies are electronic ones, extrapolated to no smearing, with no zero-point, thermal or entropy terms and no spin–orbit coupling. They hold for this slab and coverage, and the slab's size wasn't varied for this case.", "These are calculated steps on ideal slabs, and no forecast of whether or where a film grows, even where the methods agree. A rule that we built on such steps called 22 of 50 published cases of selective deposition rightly (44%), where always saying “no selectivity” gets 25.", "The Al₂O₃ slab isn't in its lowest form. The values here count from the slab as it was prepared, unless they say otherwise."], "doubts": ["This is one patch of 1.1 nm² of one glass, whose sites differ from each other and from other patches'."], "on_the_full_layer": {"the_layer_alone": {"room_above_the_roomiest_site_Å": 2.7, "gap_eV": {"r²SCAN+rVV10": 3.87, "HSE06-D3(BJ)": 4.9}, "band_edges_from_the_vacuum_eV": {"r²SCAN+rVV10": {"highest_filled": -5.66, "lowest_empty": -1.79}, "HSE06-D3(BJ)": {"highest_filled": -6.45, "lowest_empty": -1.55}}, "dipole_e_Å": -0.05}, "binding": {"value": {"quantity": "adsorption energy of the whole precursor, which is negative where it binds", "eV": {"r²SCAN+rVV10": -0.59, "HSE06-D3(BJ)": -0.6, "optB88-vdW": -0.76, "rev-vdW-DF2": -0.48, "ωB97M-V": -0.66}, "agreement": "The slab's 5 methods with dispersion agree on the sign, and span 0.28 eV, or 47% of r²SCAN+rVV10's value."}, "held_by": "no bond or hydrogen bond, going by distances", "shortest_distances_Å": {"its O to an inhibitor's H": 2.53}, "height_of_its_Mo_above_the_undisturbed_layer's_highest_heavy_atom_Å": 1.5, "bader_charge_of_the_bound_molecule_e": -0.03}, "reactions": [{"sort": "loss of its CO to the gas", "equation": "Mo(CO)₆ → Mo(CO)₅* + CO", "outcome": "DFT converged a saddle.", "doubts": ["Its way in between the inhibitors wasn't followed all the way from the gas, and may have a higher point.", "Some of these results are doubtful; see the notes after them."], "values": [{"quantity": "energy of the saddle, from the layer and the gas apart", "eV": {"r²SCAN+rVV10": 2.28, "HSE06-D3(BJ)": 2.38, "optB88-vdW": 2.01, "rev-vdW-DF2": 2.43, "ωB97M-V": 2.12}, "agreement": "The slab's 5 methods with dispersion agree on the sign, and span 0.42 eV, or 18% of r²SCAN+rVV10's value."}, {"quantity": "barrier, from the bound precursor to the saddle", "eV": {"r²SCAN+rVV10": 2.86, "HSE06-D3(BJ)": 2.99, "optB88-vdW": 2.77, "rev-vdW-DF2": 2.91, "ωB97M-V": 2.78}, "agreement": "The slab's 5 methods with dispersion span 0.22 eV, or 8% of r²SCAN+rVV10's value."}, {"quantity": "reaction energy with all the products on the surface, from the layer and the gas apart", "eV": {"r²SCAN+rVV10": 1.86, "HSE06-D3(BJ)": 1.92, "optB88-vdW": 1.59, "rev-vdW-DF2": 2.0, "ωB97M-V": 1.65}, "agreement": "The slab's 5 methods with dispersion agree on the sign, and span 0.41 eV, or 22% of r²SCAN+rVV10's value."}, {"quantity": "reaction energy with its last product in the gas, from the layer and the gas apart", "eV": {"r²SCAN+rVV10": 1.95, "HSE06-D3(BJ)": 2.01, "optB88-vdW": 1.7, "rev-vdW-DF2": 2.06, "ωB97M-V": 1.75}, "agreement": "The slab's 5 methods with dispersion agree on the sign, and span 0.36 eV, or 18% of r²SCAN+rVV10's value."}], "states": [{"state": "the reaction's top", "energy_eV": 2.28, "lengths_Å": {"Mo148–O83": 2.82, "Mo148–C151": 3.08}, "height_of_its_Mo_above_the_undisturbed_layer's_highest_heavy_atom_Å": -0.2, "other_changes_among_the_surface's_own_bonds": "O57–Al72 and Al81–O83 parted", "bonded_neighbours_Å": {"O83": "H99 0.96, Al72 1.74", "Mo148": "C157 1.93, C155 2.03, C149 2.03, C159 2.05, C153 2.06", "C151": "O152 1.13"}, "bader_charges_e": {"O83": -1.43, "Mo148": 1.43, "C151": 1.14}, "gap_eV": {"r²SCAN+rVV10": 2.65, "HSE06-D3(BJ)": 3.38}, "dipole_e_Å": -0.79}, {"state": "the products on the surface", "energy_eV": 1.86, "lengths_Å": {"Mo148–O83": 2.4, "Mo148–C151": 4.28}, "height_of_its_Mo_above_the_undisturbed_layer's_highest_heavy_atom_Å": -0.6, "other_changes_among_the_surface's_own_bonds": "O57–Al72 and Al81–O83 parted", "bonded_neighbours_Å": {"O83": "H99 0.96, Al72 1.75, Mo148 2.40", "Mo148": "C157 1.95, C149 2.02, C153 2.04, C155 2.04, C159 2.04, O83 2.40", "C151": "O152 1.13"}, "bader_charges_e": {"O83": -1.43, "Mo148": 1.45, "C151": 1.21}, "gap_eV": {"r²SCAN+rVV10": 2.8, "HSE06-D3(BJ)": 3.48}, "dipole_e_Å": -0.83}, {"state": "the surface without what leaves", "energy_eV": 1.95, "lengths_Å": {"Mo148–O83": 2.4}, "height_of_its_Mo_above_the_undisturbed_layer's_highest_heavy_atom_Å": -0.6, "other_changes_among_the_surface's_own_bonds": "O57–Al72 and Al81–O83 parted", "bonded_neighbours_Å": {"O83": "H99 0.96, Al72 1.75, Mo148 2.40", "Mo148": "C157 1.95, C149 2.02, C155 2.04, C153 2.04, C159 2.04, O83 2.40"}, "bader_charges_e": {"O83": -1.43, "Mo148": 1.45}, "gap_eV": {"r²SCAN+rVV10": 2.79, "HSE06-D3(BJ)": 3.47}, "dipole_e_Å": -0.85}], "notes_on_the_results": {"doubts": ["Its saddle wasn't followed down to the reactants and the products.", "The search drew one of the face's own O atoms 2.0 Å up, and the energies include that. No barrier to that was calculated."]}}, {"sort": "an attack at a lone pair of the inhibitor's O", "equation": "[C₂H₅O]* + Mo(CO)₆ → [C₂H₅O]Mo(CO)₅* + CO", "outcome": "DFT converged a saddle, which in the learned potential leads from the whole precursor to the products. On the way in between the inhibitors, the potential found no hump that lay above both its own top of the reaction and a level 1.1 eV under the gas.", "doubts": ["Its by-product was started where a simple model of dispersion holds it well, so it may bind more strongly elsewhere on the surface."], "values": [{"quantity": "energy of the saddle, from the layer and the gas apart", "eV": {"r²SCAN+rVV10": 1.12, "HSE06-D3(BJ)": 1.18, "optB88-vdW": 0.95, "rev-vdW-DF2": 1.38, "ωB97M-V": 0.88}, "agreement": "The slab's 5 methods with dispersion agree on the sign, and span 0.50 eV, or 45% of r²SCAN+rVV10's value."}, {"quantity": "barrier, from the bound precursor to the saddle", "eV": {"r²SCAN+rVV10": 1.71, "HSE06-D3(BJ)": 1.78, "optB88-vdW": 1.71, "rev-vdW-DF2": 1.86, "ωB97M-V": 1.53}, "agreement": "The slab's 5 methods with dispersion span 0.33 eV, or 19% of r²SCAN+rVV10's value."}, {"quantity": "reaction energy with all the products on the surface, from the layer and the gas apart", "eV": {"r²SCAN+rVV10": 0.92, "HSE06-D3(BJ)": 1.01, "optB88-vdW": 0.78, "rev-vdW-DF2": 1.21, "ωB97M-V": 0.72}, "agreement": "The slab's 5 methods with dispersion agree on the sign, and span 0.49 eV, or 53% of r²SCAN+rVV10's value."}, {"quantity": "reaction energy with its last product in the gas, from the layer and the gas apart", "eV": {"r²SCAN+rVV10": 1.08, "HSE06-D3(BJ)": 1.19, "optB88-vdW": 1.0, "rev-vdW-DF2": 1.36, "ωB97M-V": 0.89}, "agreement": "The slab's 5 methods with dispersion agree on the sign, and span 0.47 eV, or 44% of r²SCAN+rVV10's value."}], "states": [{"state": "the reaction's top", "energy_eV": 1.12, "lengths_Å": {"Mo148–O126": 2.84, "Mo148–C149": 4.68}, "height_of_its_Mo_above_the_undisturbed_layer's_highest_heavy_atom_Å": -0.5, "bonded_neighbours_Å": {"O126": "C125 1.41, Al72 1.83", "Mo148": "C159 1.93, C157 2.01, C155 2.04, C151 2.05, C153 2.06", "C149": "O150 1.13"}, "bader_charges_e": {"O126": -1.35, "Mo148": 1.42, "C149": 1.21}, "gap_eV": {"r²SCAN+rVV10": 2.47, "HSE06-D3(BJ)": 3.23}, "dipole_e_Å": -0.45}, {"state": "the products on the surface", "energy_eV": 0.92, "lengths_Å": {"Mo148–O126": 2.36, "Mo148–C149": 5.02}, "height_of_its_Mo_above_the_undisturbed_layer's_highest_heavy_atom_Å": -1.0, "bonded_neighbours_Å": {"O126": "C125 1.43, Al72 1.90, Mo148 2.36", "Mo148": "C159 1.95, C157 1.99, C155 2.04, C153 2.06, C151 2.06, O126 2.36", "C149": "O150 1.13"}, "bader_charges_e": {"O126": -1.32, "Mo148": 1.49, "C149": 1.21}, "gap_eV": {"r²SCAN+rVV10": 2.83, "HSE06-D3(BJ)": 3.59}, "dipole_e_Å": -0.45}, {"state": "the surface without what leaves", "energy_eV": 1.08, "lengths_Å": {"Mo148–O126": 2.35}, "height_of_its_Mo_above_the_undisturbed_layer's_highest_heavy_atom_Å": -1.0, "bonded_neighbours_Å": {"O126": "C125 1.43, Al72 1.90, Mo148 2.35", "Mo148": "C159 1.95, C157 1.99, C155 2.04, C153 2.06, C151 2.06, O126 2.35"}, "bader_charges_e": {"O126": -1.32, "Mo148": 1.48}, "gap_eV": {"r²SCAN+rVV10": 2.83, "HSE06-D3(BJ)": 3.59}, "dipole_e_Å": -0.47}], "positions_Å": {"the reaction's top": "Al72 2.84 8.36 14.95; C125 2.70 7.44 17.65; O126 3.04 8.47 16.77; Mo148 3.14 10.05 19.13; C149 0.50 6.38 20.33; O150 1.48 6.47 20.88; C151 1.53 9.94 20.40; O152 0.77 9.95 21.25; C153 2.15 10.93 17.54; O154 1.68 11.29 16.57; C155 4.15 9.00 20.55; O156 4.73 8.43 21.36; C157 4.88 10.09 18.11; O158 5.87 10.04 17.54; C159 3.57 11.69 20.03; O160 3.82 12.69 20.56"}}], "rates": {"celsius": [150, 250, 350], "gas_pressure_Pa": 10, "log10_collisions_with_a_site_per_second": [4.2, 4.2, 4.1], "the_whole_molecule": {"vibrations": "estimated", "entropy_of_adsorption_J_per_mol_K_at_250_C_and_1_bar": -162, "desorption": {"log10_prefactor_per_second_at_250_C": 16.4, "arrhenius_activation_energy_eV_at_250_C": {"r²SCAN+rVV10": 0.47, "rev-vdW-DF2": 0.36, "optB88-vdW": 0.65, "HSE06-D3(BJ)": 0.49, "ωB97M-V": 0.55}, "log10_rate_constant_per_second": {"r²SCAN+rVV10": [10.8, 11.9, 12.6], "rev-vdW-DF2": [12.1, 12.9, "at once"], "optB88-vdW": [8.6, 10.1, 11.1], "HSE06-D3(BJ)": [10.6, 11.7, 12.5], "ωB97M-V": [9.9, 11.2, 12.0], "spread": [3.5, 2.8, null]}}, "log10_share_of_sites_taken_if_it_did_not_react": {"r²SCAN+rVV10": [-6.6, -7.7, -8.5], "rev-vdW-DF2": [-7.9, -8.8, -9.4], "optB88-vdW": [-4.4, -6.0, -7.0], "HSE06-D3(BJ)": [-6.4, -7.6, -8.3], "ωB97M-V": [-5.7, -7.0, -7.9], "spread": [3.5, 2.8, 2.4]}}, "reactions": [{"equation": "Mo(CO)₆ → Mo(CO)₅* + CO", "vibrations": "estimated", "over_its_transition_state_from_the_bound_molecule": {"log10_prefactor_per_second_at_250_C": 11.6, "log10_rate_constant_per_second": {"r²SCAN+rVV10": [-22.4, -15.9, -11.5], "rev-vdW-DF2": [-22.9, -16.3, -11.8], "optB88-vdW": [-21.3, -15.0, -10.7], "HSE06-D3(BJ)": [-23.8, -17.1, -12.5], "ωB97M-V": [-21.4, -15.1, -10.8], "spread": [2.5, 2.1, 1.8]}}, "log10_rate_per_site_per_second_if_it_were_the_only_reaction": {"r²SCAN+rVV10": [-28.9, -23.6, -19.9], "rev-vdW-DF2": [-30.8, -25.1, -21.2], "optB88-vdW": [-25.7, -21.0, -17.7], "HSE06-D3(BJ)": [-30.2, -24.6, -20.8], "ωB97M-V": [-27.1, -22.1, -18.7], "spread": [5.1, 4.1, 3.5]}}, {"equation": "[C₂H₅O]* + Mo(CO)₆ → [C₂H₅O]Mo(CO)₅* + CO, where the inhibitor's group is in square brackets", "vibrations": "estimated", "over_its_transition_state_from_the_bound_molecule": {"log10_prefactor_per_second_at_250_C": 12.2, "arrhenius_activation_energy_eV_at_250_C": {"r²SCAN+rVV10": 1.68, "rev-vdW-DF2": 1.84, "optB88-vdW": 1.69, "HSE06-D3(BJ)": 1.76, "ωB97M-V": 1.51}, "log10_rate_constant_per_second": {"r²SCAN+rVV10": [-7.8, -4.0, -1.4], "rev-vdW-DF2": [-9.7, -5.5, -2.6], "optB88-vdW": [-7.9, -4.0, -1.4], "HSE06-D3(BJ)": [-8.7, -4.7, -2.0], "ωB97M-V": [-5.8, -2.4, 0.0], "spread": [3.9, 3.1, 2.6]}}, "log10_reverse_rate_constant_per_second": {"r²SCAN+rVV10": [11.2, 11.6, 11.8], "rev-vdW-DF2": [11.4, 11.8, 12.0], "optB88-vdW": [11.6, 11.9, 12.1], "HSE06-D3(BJ)": [11.6, 11.9, 12.1], "ωB97M-V": [11.6, 11.9, 12.1], "spread": [0.4, 0.3, 0.3]}, "desorption_of_its_by_product": "at once", "log10_chance_that_a_colliding_molecule_reacts_before_it_leaves": {"r²SCAN+rVV10": [-18.6, -15.9, -14.0], "rev-vdW-DF2": [-21.7, -18.4, -16.1], "optB88-vdW": [-16.5, -14.2, -12.6], "HSE06-D3(BJ)": [-19.3, -16.4, -14.5], "ωB97M-V": [-15.7, -13.5, -12.0], "spread": [6.0, 4.9, 4.1]}, "log10_rate_per_site_per_second_if_it_were_the_only_reaction": {"r²SCAN+rVV10": [-14.4, -11.7, -9.9], "rev-vdW-DF2": [-17.5, -14.3, -12.0], "optB88-vdW": [-12.3, -10.1, -8.5], "HSE06-D3(BJ)": [-15.1, -12.3, -10.3], "ωB97M-V": [-11.5, -9.4, -7.9], "spread": [6.0, 4.9, 4.1]}}]}}, "on_the_layer_with_one_molecule_missing": {"the_layer_alone": {"room_above_the_roomiest_site_Å": 3.8, "gap_eV": {"r²SCAN+rVV10": 3.73, "HSE06-D3(BJ)": 4.76}, "band_edges_from_the_vacuum_eV": {"r²SCAN+rVV10": {"highest_filled": -5.67, "lowest_empty": -1.94}, "HSE06-D3(BJ)": {"highest_filled": -6.47, "lowest_empty": -1.71}}, "dipole_e_Å": -0.14}, "binding": {"value": {"quantity": "adsorption energy of the whole precursor, which is negative where it binds", "eV": {"r²SCAN+rVV10": -0.76, "HSE06-D3(BJ)": -0.81, "optB88-vdW": -0.95, "rev-vdW-DF2": -0.66, "ωB97M-V": -0.81}, "agreement": "The slab's 5 methods with dispersion agree on the sign, and span 0.29 eV, or 38% of r²SCAN+rVV10's value."}, "held_by": "bonding of its O to the face's Al", "shortest_distances_Å": {"its O to the face's Al": 2.33}, "height_of_its_Mo_above_the_undisturbed_layer's_highest_heavy_atom_Å": 1.4, "bader_charge_of_the_bound_molecule_e": -0.04}, "reactions": [{"sort": "loss of its CO to the gas", "equation": "Mo(CO)₆ → Mo(CO)₅* + CO"}, {"sort": "an attack at a lone pair of the inhibitor's O", "equation": "[C₂H₅O]* + Mo(CO)₆ → [C₂H₅O]Mo(CO)₅* + CO", "outcome": "DFT converged a saddle, which in the learned potential leads from the whole precursor to the products. On the way in between the inhibitors, the potential found no hump that lay above both its own top of the reaction and a level 1.1 eV under the gas.", "doubts": ["Its by-product was started where a simple model of dispersion holds it well, so it may bind more strongly elsewhere on the surface."], "values": [{"quantity": "energy of the saddle, from the layer and the gas apart", "eV": {"r²SCAN+rVV10": 1.03, "HSE06-D3(BJ)": 1.09, "optB88-vdW": 0.83, "rev-vdW-DF2": 1.24, "ωB97M-V": 0.87}, "agreement": "The slab's 5 methods with dispersion agree on the sign, and span 0.41 eV, or 40% of r²SCAN+rVV10's value."}, {"quantity": "barrier, from the bound precursor to the saddle", "eV": {"r²SCAN+rVV10": 1.78, "HSE06-D3(BJ)": 1.89, "optB88-vdW": 1.78, "rev-vdW-DF2": 1.9, "ωB97M-V": 1.68}, "agreement": "The slab's 5 methods with dispersion span 0.22 eV, or 12% of r²SCAN+rVV10's value."}, {"quantity": "reaction energy with all the products on the surface, from the layer and the gas apart", "eV": {"r²SCAN+rVV10": 0.32, "HSE06-D3(BJ)": 0.32, "optB88-vdW": 0.11, "rev-vdW-DF2": 0.5, "ωB97M-V": 0.15}, "agreement": "The slab's 5 methods with dispersion agree on the sign, and span 0.39 eV, or 122% of r²SCAN+rVV10's value."}, {"quantity": "reaction energy with its last product in the gas, from the layer and the gas apart", "eV": {"r²SCAN+rVV10": 0.49, "HSE06-D3(BJ)": 0.47, "optB88-vdW": 0.31, "rev-vdW-DF2": 0.63, "ωB97M-V": 0.32}, "agreement": "The slab's 5 methods with dispersion agree on the sign, and span 0.32 eV, or 65% of r²SCAN+rVV10's value."}], "states": [{"state": "the reaction's top", "energy_eV": 1.03, "lengths_Å": {"Mo142–O112": 2.77, "Mo142–C143": 3.05}, "height_of_its_Mo_above_the_undisturbed_layer's_highest_heavy_atom_Å": 0.1, "bonded_neighbours_Å": {"O112": "C111 1.43, Al75 1.80", "Mo142": "C153 1.93, C145 2.03, C149 2.04, C147 2.05, C151 2.05", "C143": "O144 1.13"}, "bader_charges_e": {"O112": -1.36, "Mo142": 1.47, "C143": 1.16}, "gap_eV": {"r²SCAN+rVV10": 2.53, "HSE06-D3(BJ)": 3.27}, "dipole_e_Å": -0.54}, {"state": "the products on the surface", "energy_eV": 0.32, "lengths_Å": {"Mo142–O112": 2.38, "Mo142–C143": 5.11}, "height_of_its_Mo_above_the_undisturbed_layer's_highest_heavy_atom_Å": -0.1, "bonded_neighbours_Å": {"O112": "C111 1.45, Al75 1.82, Mo142 2.38", "Mo142": "C153 1.95, C145 2.01, C147 2.04, C149 2.05, C151 2.07, O112 2.38", "C143": "O144 1.13"}, "bader_charges_e": {"O112": -1.35, "Mo142": 1.49, "C143": 1.21}, "gap_eV": {"r²SCAN+rVV10": 2.91, "HSE06-D3(BJ)": 3.66}, "dipole_e_Å": -0.64}, {"state": "the surface without what leaves", "energy_eV": 0.49, "lengths_Å": {"Mo142–O112": 2.38}, "height_of_its_Mo_above_the_undisturbed_layer's_highest_heavy_atom_Å": -0.1, "bonded_neighbours_Å": {"O112": "C111 1.45, Al75 1.82, Mo142 2.38", "Mo142": "C153 1.95, C145 2.00, C147 2.04, C149 2.05, C151 2.07, O112 2.38"}, "bader_charges_e": {"O112": -1.35, "Mo142": 1.49}, "gap_eV": {"r²SCAN+rVV10": 2.92, "HSE06-D3(BJ)": 3.67}, "dipole_e_Å": -0.65}], "positions_Å": {"the reaction's top": "Al75 9.22 2.52 15.82; C111 9.58 3.88 18.20; O112 9.92 2.70 17.46; Mo142 11.28 1.00 19.17; C143 8.31 1.35 19.79; O144 7.63 1.35 20.69; C145 11.94 0.84 17.26; O146 12.31 0.70 16.18; C147 10.61 -0.92 19.00; O148 10.41 -2.05 19.03; C149 12.28 2.70 19.71; O150 12.97 3.47 20.20; C151 10.70 0.95 21.14; O152 10.49 0.82 22.26; C153 12.93 0.25 19.80; O154 13.97 -0.12 20.17"}}], "rates": {"celsius": [150, 250, 350], "gas_pressure_Pa": 10, "log10_collisions_with_a_site_per_second": [4.2, 4.2, 4.1], "the_whole_molecule": {"vibrations": "estimated", "entropy_of_adsorption_J_per_mol_K_at_250_C_and_1_bar": -160, "desorption": {"log10_prefactor_per_second_at_250_C": 16.3, "arrhenius_activation_energy_eV_at_250_C": {"r²SCAN+rVV10": 0.65, "rev-vdW-DF2": 0.55, "optB88-vdW": 0.84, "HSE06-D3(BJ)": 0.7, "ωB97M-V": 0.7}, "log10_rate_constant_per_second": {"r²SCAN+rVV10": [8.6, 10.1, 11.0], "rev-vdW-DF2": [9.7, 11.0, 11.9], "optB88-vdW": [6.3, 8.2, 9.5], "HSE06-D3(BJ)": [7.9, 9.5, 10.6], "ωB97M-V": [7.9, 9.5, 10.6], "spread": [3.4, 2.8, 2.4]}}, "log10_share_of_sites_taken_if_it_did_not_react": {"r²SCAN+rVV10": [-4.4, -5.9, -6.9], "rev-vdW-DF2": [-5.6, -6.9, -7.7], "optB88-vdW": [-2.1, -4.1, -5.4], "HSE06-D3(BJ)": [-3.7, -5.4, -6.5], "ωB97M-V": [-3.7, -5.4, -6.5], "spread": [3.5, 2.8, 2.3]}}, "reactions": [{"equation": "Mo(CO)₆ → Mo(CO)₅* + CO"}, {"equation": "[C₂H₅O]* + Mo(CO)₆ → [C₂H₅O]Mo(CO)₅* + CO, where the inhibitor's group is in square brackets", "vibrations": "estimated", "over_its_transition_state_from_the_bound_molecule": {"log10_prefactor_per_second_at_250_C": 11.6, "arrhenius_activation_energy_eV_at_250_C": {"r²SCAN+rVV10": 1.77, "rev-vdW-DF2": 1.89, "optB88-vdW": 1.77, "HSE06-D3(BJ)": 1.88, "ωB97M-V": 1.67}, "log10_rate_constant_per_second": {"r²SCAN+rVV10": [-9.5, -5.4, -2.7], "rev-vdW-DF2": [-10.8, -6.6, -3.6], "optB88-vdW": [-9.4, -5.4, -2.7], "HSE06-D3(BJ)": [-10.8, -6.5, -3.6], "ωB97M-V": [-8.2, -4.4, -1.9], "spread": [2.6, 2.2, 1.7]}}, "log10_reverse_rate_constant_per_second": {"r²SCAN+rVV10": [4.3, 5.9, 6.9], "rev-vdW-DF2": [3.8, 5.5, 6.6], "optB88-vdW": [4.1, 5.7, 6.8], "HSE06-D3(BJ)": [3.5, 5.2, 6.4], "ωB97M-V": [4.1, 5.7, 6.8], "spread": [0.8, 0.7, 0.5]}, "desorption_of_its_by_product": "at once", "log10_chance_that_a_colliding_molecule_reacts_before_it_leaves": {"r²SCAN+rVV10": [-18.0, -15.5, -13.7], "rev-vdW-DF2": [-20.6, -17.6, -15.5], "optB88-vdW": [-15.7, -13.6, -12.2], "HSE06-D3(BJ)": [-18.7, -16.1, -14.2], "ωB97M-V": [-16.2, -14.0, -12.5], "spread": [4.9, 4.0, 3.3]}, "log10_rate_per_site_per_second_if_it_were_the_only_reaction": {"r²SCAN+rVV10": [-13.8, -11.4, -9.6], "rev-vdW-DF2": [-16.4, -13.4, -11.4], "optB88-vdW": [-11.5, -9.5, -8.0], "HSE06-D3(BJ)": [-14.5, -11.9, -10.1], "ωB97M-V": [-12.0, -9.8, -8.4], "spread": [4.9, 3.9, 3.4]}}]}}, "run_times": ["annealing of the layer with the learned potential PET-MAD and D3(BJ), 2 runs (141 to 147 atoms): 629 to 1,452 s each on 16 vCPUs (AMD EPYC, Intel Xeon).", "search for the precursor's poses on the layer with the learned potential PET-MAD and D3(BJ), 2 runs (154 to 160 atoms): 1,219 to 1,284 s each on 16 vCPUs (AMD EPYC).", "search for the precursor's reaction in the layer with the learned potential PET-MAD and D3(BJ), 4 runs (154 to 160 atoms): 3,028 to 6,261 s each on 16 vCPUs (AMD EPYC).", "r²SCAN+rVV10 relaxation of a molecule in the DFT code, with the learned potential PET-MAD choosing the steps, 2 runs (2 to 13 atoms): 14 to 85 s each on 8 vCPUs (AMD EPYC).", "r²SCAN+rVV10 single point of a molecule in the DFT code, with a search for lower electronic states, 2 runs (2 to 13 atoms): 18 to 46 s each on 8 vCPUs (AMD EPYC).", "r²SCAN+rVV10 relaxation, with the learned potential PET-MAD choosing the steps, 27 runs (141 to 160 atoms): 27 to 218 s each on 16 vCPUs (AMD EPYC, Intel Xeon).", "anneals by molecular dynamics, and relaxations with a learned potential, and not DFT, 6 runs (154 to 160 atoms): 132 to 166 s each on one shared H100.", "r²SCAN+rVV10 single point, with a search for lower electronic states, 18 runs (141 to 160 atoms): 63 to 138 s each on 16 vCPUs (AMD EPYC, Intel Xeon).", "r²SCAN+rVV10 search for a saddle in the DFT code, with the learned potential PET-MAD choosing the steps, 7 runs (154 to 160 atoms): 92 to 412 s each on 16 vCPUs (AMD EPYC).", "rev-vdW-DF2 single point, with a search for lower electronic states, 4 runs (141 to 160 atoms): 53 to 87 s each on 16 vCPUs (AMD EPYC, Intel Xeon).", "optB88-vdW single point, with a search for lower electronic states, 4 runs (141 to 160 atoms): 59 to 83 s each on 16 vCPUs (AMD EPYC, Intel Xeon).", "HSE06-D3(BJ) single point, with a search for lower electronic states, 2 runs (141 to 147 atoms): 14 to 15 s each on one H200.", "ωB97M-V single point, with a search for lower electronic states, 2 runs (141 to 147 atoms): 29 to 30 s each on one H200.", "rev-vdW-DF2 single point of a molecule in the DFT code, with a search for lower electronic states, 2 runs (2 to 13 atoms): 12 to 25 s each on 8 vCPUs (AMD EPYC).", "optB88-vdW single point of a molecule in the DFT code, with a search for lower electronic states, 2 runs (2 to 13 atoms): 10 to 25 s each on 8 vCPUs (AMD EPYC).", "HSE06-D3(BJ) single point of a molecule in the DFT code, with a search for lower electronic states (13 atoms): 9 s on one H200.", "ωB97M-V single point of a molecule in the DFT code, with a search for lower electronic states (13 atoms): 17 s on one H200.", "HSE06-D3(BJ) single point of a molecule in the DFT code, with a search for lower electronic states (2 atoms): 11 s on 8 vCPUs (AMD EPYC).", "ωB97M-V single point of a molecule in the DFT code, with a search for lower electronic states (2 atoms): 28 s on 8 vCPUs (AMD EPYC).", "rev-vdW-DF2 single points on 7 structures in the DFT code, with a search for lower electronic states, 2 runs (154 to 160 atoms): 323 to 454 s each on 16 vCPUs (AMD EPYC).", "optB88-vdW single points on 7 structures in the DFT code, with a search for lower electronic states, 2 runs (154 to 160 atoms): 350 to 455 s each on 16 vCPUs (AMD EPYC).", "HSE06-D3(BJ) single points on 7 structures in the DFT code, with a search for lower electronic states (160 atoms): 93 s on one H100.", "ωB97M-V single points on 7 structures in the DFT code, with a search for lower electronic states (160 atoms): 205 s on one H100.", "HSE06-D3(BJ) single points on 7 structures in the DFT code, with a search for lower electronic states (154 atoms): 83 s on one H200.", "ωB97M-V single points on 7 structures in the DFT code, with a search for lower electronic states (154 atoms): 255 s on one H200.", "HSE06-D3(BJ) single point, with a search for lower electronic states, 2 runs (154 to 160 atoms): 252 to 289 s each on 16 vCPUs (AMD EPYC).", "ωB97M-V single point, with a search for lower electronic states, 2 runs (154 to 160 atoms): 587 to 606 s each on 16 vCPUs (AMD EPYC)."]}